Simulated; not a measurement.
{"formula": "Ti5Si4", "space_group": "Pnma", "property": "lattice thermal conductivity", "of": {"temperature_K": 600}, "method": {"name": "the phonons' Boltzmann equation with three-phonon, four-phonon and isotope scattering but none by electrons, and wave-like tunnelling between branches, on forces from r²SCAN", "program": "The DFT code, phono3py 4.13 and FourPhonon 1.3, with our own scripts for the force constants", "known_error": "In our test on six metals, against the lattice's part in published calculations that have the electrons' scattering, three came within 15% and three were about 2 to 4 times too high, and four carbides and nitrides that we checked for their high values were 4 to 9 times too high."}, "notes": ["The conductivity is a mean over directions, for the perfect lattice as it is at 0 K, whether or not that survives to this temperature.", "The force constants were fitted to the forces in 40 randomly displaced supercells, without the long-range forces of Born charges, which need a gap.", "In r²SCAN the crystal has no gap, or one of under 0.1 eV. Heat that electrons carry, which is most of a good metal's, is left out, and so is their scattering of phonons. In our test, InAs, InSb and black phosphorus, whose calculated gaps are under 0.1 eV, came within 13% of their measured conductivities. Cu, TiC and θ-TaN came within 15% of the lattice's part in published calculations that have that scattering, but W was 4 times as high. Al was about 2 to 3.5 times as high as published even without it. TiN, HfN, TaC and NbC, which were checked for their high values, were 4 to 9 times as high as published lattice parts.", "The strongest bonds set the cubic forces' share, which says little of a loosely held atom.", "The carriers' medians are weighted by the heat that each mode carries, and that of the free path needn't be the product of the other two. These medians follow whichever modes still carry the heat, so more scattering can raise them.", "Branches are counted from the lowest at each wavevector.", "The phonons' mesh has 147 wavevectors, and a listed mode's share of the heat is that of all its equivalent wavevectors together. The modes nearest Γ also stand for the longer waves that the mesh misses, so their shares, and those of the lowest frequencies, depend on the mesh.", "Tunnelling between branches is in the conductivity, and is left out of the shares of the heat and of the medians. Tunnelling isn't calculated again for any figure in grains, with one isotope or without four-phonon scattering.", "The grains' walls are taken to scatter every phonon.", "The heat capacity and the diffusivity too are the vibrations' alone.", "The supercells' electrons are smeared by 0.2 eV, which weakens any anomaly that comes from the Fermi surface.", "Wavevectors q are in the reciprocal axes of the conventional cell."], "values": {"conductivity_W_per_m_K": 4.7, "conductivity_by_axis_W_per_m_K": {"a": 5.3, "b": 4.0, "c": 5.0}, "isotopically_pure_conductivity_W_per_m_K": 4.8, "conductivity_in_100_nm_grains_W_per_m_K": 3.7, "lattice_thermal_diffusivity_mm2_per_s": 1.8, "isochoric_heat_capacity_MJ_per_m3_K": 2.64, "heat_carriers": {"median_free_path_nm": 22, "median_speed_km_per_s": 4.4, "median_lifetime_ps": 4.6, "percent_of_heat_capacity_that_carries_half_the_heat": 0.88}, "frequency_below_which_heat_is_carried_cm-1": {"50%": 93, "90%": 200}, "percent_of_heat_by_frequency_cm-1": {"0 to 100": 54, "100 to 150": 29, "150 to 200": 8, "200 to 250": 5, "250 to 300": 4, "over 300": 1}, "percent_of_heat_by_branch": {"1": 19, "2": 22, "3": 20, "4": 6, "5": 11, "6": 3, "7 to 108": 19}, "modes_that_carry_the_most_heat": [{"branch": 3, "at": "q = (1/7, 0, 0)", "equivalent_wavevectors": 2, "frequency_cm-1": 61, "speed_km_per_s": 8.1, "lifetime_ps": 14, "percent_of_heat": 3.6}, {"branch": 3, "at": "q = (1/7, 0, 1/7)", "equivalent_wavevectors": 4, "frequency_cm-1": 81, "speed_km_per_s": 7.5, "lifetime_ps": 8.7, "percent_of_heat": 3.5}, {"branch": 3, "at": "q = (0, 0, 1/7)", "equivalent_wavevectors": 2, "frequency_cm-1": 58, "speed_km_per_s": 7.8, "lifetime_ps": 14, "percent_of_heat": 3.3}, {"branch": 5, "at": "q = (1/7, 1/3, 1/7)", "equivalent_wavevectors": 8, "frequency_cm-1": 104, "speed_km_per_s": 7.0, "lifetime_ps": 4.7, "percent_of_heat": 3.1}, {"branch": 5, "at": "q = (0, 1/3, 1/7)", "equivalent_wavevectors": 4, "frequency_cm-1": 92, "speed_km_per_s": 7.5, "lifetime_ps": 6.2, "percent_of_heat": 2.9}, {"branch": 3, "at": "q = (0, 1/3, 0)", "equivalent_wavevectors": 2, "frequency_cm-1": 70, "speed_km_per_s": 7.0, "lifetime_ps": 9.0, "percent_of_heat": 2.4}, {"branch": 2, "at": "q = (1/7, 1/3, 1/7)", "equivalent_wavevectors": 8, "frequency_cm-1": 67, "speed_km_per_s": 4.8, "lifetime_ps": 6.5, "percent_of_heat": 2.2}, {"branch": 2, "at": "q = (1/7, 0, 1/7)", "equivalent_wavevectors": 4, "frequency_cm-1": 51, "speed_km_per_s": 4.9, "lifetime_ps": 12, "percent_of_heat": 2.1}], "heat_capacity_weighted_anharmonic_linewidth_percent_of_frequency": 1.1, "cubic_forces_at_classical_thermal_displacements_percent_of_harmonic": 18, "four_phonon_percent_of_heat_carrying_phonons_scattering": 5, "tunnelling_percent_of_conductivity": 10}, "structure": {"cell": {"a": 6.488, "b": 12.638, "c": 6.62}, "sites": [["Ti", "4c", 0.1643, 0.25, 0.0039], ["Ti", "8d", 0.0019, 0.0958, 0.6768], ["Ti", "8d", 0.1594, 0.6261, 0.8271], ["Si", "4c", 0.0397, 0.25, 0.3926], ["Si", "4c", 0.2997, 0.25, 0.6426], ["Si", "8d", 0.1743, 0.0381, 0.0339]], "relaxed_in": "r²SCAN", "starting_structure": "a calculated one from the Materials Cloud three-dimensional crystals database, as copied in the data set Massive Atomic Diversity"}, "ground_state": {"method": "r²SCAN", "program": "dft", "energy_above_hull_meV_per_atom": 0, "magnetic_order": "none"}, "notes_on_the_results": {"notes": ["The conductivity would be 5% higher without four-phonon scattering, and unchanged in the relaxation-time approximation.", "Our own correction for the longest sound waves, which phono3py's mesh samples poorly, gives 13% of the conductivity.", "A separate calculation of its harmonic spectrum, by frozen waves, found no imaginary mode at its own wavevectors."]}, "run_times": {"this_property": ["Drawing of randomly displaced supercells: 2 s on 4 vCPUs (AMD EPYC).", "r²SCAN single point, 44 runs: from 54 s (108 atoms, 12 k-points) to 6.8 min (180 atoms, 36 k-points) on 16 vCPUs (AMD EPYC), summing to 93 min.", "phono3py and FourPhonon, phonon Boltzmann transport with three-phonon scattering and randomly sampled four-phonon processes, after a fit of force constants to given forces (36 atoms, 147 three-phonon q-points): 7.2 min on 16 vCPUs (Intel Xeon).", "Together these used 27 vCPU-hours."]}}